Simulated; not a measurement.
{"formula": "Ni12ZnB5", "space_group": "Immm", "property": "optical response and colour of a metal", "method": {"name": "r²SCAN", "program": "dft", "known_error": "In our tests on 21 metals, its reflectance near 633 nm missed the measured one by 4 percentage points in the median, but by 19 to 28 in copper, TiN and AuAl₂, and in an earlier test by 38 in VN."}, "notes": ["The spectrum is that of independent particles, without local fields or spin–orbit coupling. The free electrons' damping isn't calculated, but taken as 0.1 eV. The transitions between bands are smeared by 0.1 eV, and their lifetimes, which would smooth peaks and dips, are left out.", "A reflectance is a flat surface's at normal incidence, and the colour is that of its mirror reflection in daylight. They and ε are means over polarisations. The film is free-standing and has that mean ε, and the sunlight is AM1.5G. The sphere is far smaller than the wavelength, and a value for a range is a mean over photon energy.", "The lowest plasmon is taken as the first energy at which ε₁ rises through zero with an ε₂ under 2, or under 5 if that zero is sharp. The strongest peak of energy loss can lie far higher. Over 8 eV ε₁ often grazes zero, so the plasmon can be many eV wide, and another zero could have counted. Its energy hasn't been tested against measurement."], "structure": {"cell": {"a": 6.624, "b": 6.651, "c": 7.456}, "sites": [["Ni", "8l", 0, 0.1873, 0.2748], ["Ni", "8m", 0.3109, 0, 0.1776], ["Ni", "8n", 0.2168, 0.3174, 0], ["Zn", "2a", 0, 0, 0], ["B", "2c", 0.5, 0.5, 0], ["B", "4h", 0, 0.3501, 0.5], ["B", "4j", 0.5, 0, 0.3808]], "relaxed_in": "r²SCAN", "starting_structure": "a calculated one from the Alexandria database"}, "values": {"unscreened_plasma_energy_of_free_electrons_eV": 2.4, "least_unscreened_plasma_energy_over_polarisations_eV": 2.12, "polarisation_of_plasmon_and_onset": "along a", "lowest_plasmon_eV": 20.15, "interband_onset_eV": null, "reflectance_percent": {"450 nm": 58, "550 nm": 60, "633 nm": 62, "650 nm": 62}, "permittivity_at_633_nm": {"ε1": -6.9, "ε2": 22}, "interband_ε2": {"0.5 eV": 116, "0.75 eV": 84, "1 eV": 50, "1.25 eV": 37, "1.5 eV": 31, "2 eV": 22, "3 eV": 9.8, "5 eV": 6.8}, "plasmonic_quality_−ε1/ε2_at_633_nm": 0.31, "colour_CIELAB": {"L*": 82, "a*": 0, "b*": 2, "C*": 2}, "sunlight_absorbed_by_an_opaque_piece_percent": 36, "daylight_through_a_10_nm_film_percent": 21, "width_of_hyperbolic_range_eV": 0.0, "absorption_of_a_small_sphere_in_water_um2_per_um3": {"400 to 700 nm": 17, "700 to 1350 nm": 4.2}, "mean_interband_ε2_from_800_to_2500_nm": 60}, "ground_state": {"method": "r²SCAN", "program": "dft", "energy_above_hull_meV_per_atom": 41, "magnetic_order": "none"}, "notes_on_the_results": {"notes": ["The free electrons' plasma energy is 2.40 eV (2.6 along a, 2.5 along b and 2.1 along c). The plasmon is given for light polarised along a, where the crystal conducts best. That polarisation's ε₁ first rises through zero at 0.14 eV, but with an ε₂ of 309 that is too damped to count as a plasmon. The lowest zero that is sharp, or has little loss, is the plasmon at 20.15 eV.", "For light polarised along a, the ε₂ of the transitions between bands is already over 1 at 0.3 eV, the lowest energy that is looked at, so no onset is given. A clear window, in which it stays under 1 just above the plasmon, is looked for only where the plasmon lies under 5 eV.", "At 633 nm, depending on the polarisation, it reflects 62% along a, 60% along b and 64% along c, a contrast of 4 points.", "The absorption of a small sphere of it in water has no strong, clear peak between 0.5 and 5 eV, but rises to 60 μm² per μm³ by 5 eV. The sphere's plasmon needs ε₁ near −3.5 and a small ε₂.", "From 5.54 eV to 8 eV, the highest that is looked at, ε₁ is negative for one polarisation and positive for another, and that is the widest of several such stretches. But to count as hyperbolic it has to be larger in size than ε₂ in both, and no such range is 0.05 eV wide. Within that stretch it comes nearest at 6.88 eV, where ε is −1.7 + 5.2i along a, 1.3 + 5.6i along b and −0.83 + 5.3i along c."]}, "run_times": {"this_property": ["r²SCAN single point with independent-particle optics (18 atoms, 432 k-points, 241 bands, k·p interpolation between the k-points): 1.7 min on 16 vCPUs (AMD EPYC)."]}}